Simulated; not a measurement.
{"formula": "Ag2CdSnS4", "space_group": "Pc", "property": "surface energy and band edges", "of": {"face": "(1 0 0)", "terminations": ["half a plane of Ag, with S at 0.70 Å and Ag at 1.36 Å beneath it as cut", "half a plane of Ag, with S at 0.74 Å and Cd at 1.31 Å beneath it as cut"]}, "method": {"name": "r²SCAN+rVV10 on a slab", "program": "dft"}, "notes": ["The cut leaves half of one plane on each side, and a face that ends in a whole plane can have very different values.", "The cut breaks 8.0 Ag–S (2.54 to 2.57 Å) and 2.7 Cd–S (2.54 Å) bonds per nm², for the two new faces together.", "The slab's two sides differ, so its energy and stress are their means, and any pair of numbers is in the order of the terminations.", "The slab is bare and stoichiometric. A learned potential (PET-OMat) chose its cut.", "The values leave out spin–orbit coupling.", "The remaining notes are on the crystal's structure and ground state.", "r²SCAN+rVV10 puts Cu's and Ag's filled d levels too high, so such a compound's gap is typically 0.6 to 1.1 eV too narrow, and can close."], "caution": "Some of these results are doubtful; see the notes after them.", "values": {"mean_surface_energy_J_per_m2": null, "ionisation_energy_eV": null, "electron_affinity_eV": null}, "structure": {"cell": {"a": 6.73, "b": 7.037, "c": 10.608, "beta": 129.5}, "sites": [["Ag", "2a", 0, 0.1566, 0], ["Ag", "2a", 0.2629, 0.3293, 0.7515], ["Cd", "2a", 0.7474, 0.324, 0.2448], ["Sn", "2a", 0.4981, 0.1742, 0.4981], ["S", "2a", 0.1353, 0.3306, 0.2552], ["S", "2a", 0.3736, 0.1474, 0.9961], ["S", "2a", 0.6271, 0.3324, 0.7421], ["S", "2a", 0.8579, 0.1781, 0.5]], "relaxed_in": "r²SCAN+rVV10", "starting_structure": "a calculated one from the Open Quantum Materials Database", "slab": {"atoms": 48, "thickness_A": 15.6, "surface_cell": {"a": 7.04, "b": 10.61, "gamma": 90.0}}}, "ground_state": {"method": "r²SCAN+rVV10", "program": "dft", "energy_above_hull_meV_per_atom": 6, "magnetic_order": "none"}, "notes_on_the_results": {"notes": ["As cut, the slab seems to have an electric field inside, from a polar cut or from charge that passes between its sides, and it wasn't relaxed. Another termination of this face needn't have one. Such a field tilts a slab's levels, and makes its energy depend on its thickness. So its figures are unreliable, and none is given as a value."], "on_the_method": {"known_error": "None applies, since it gives no value."}}, "run_times": {"this_property": ["The learned potential PET-OMat, first guess at the structure, which DFT may not use (16 atoms): 16 s on 4 vCPUs (AMD EPYC).", "The learned potential PET-OMat, screening and relaxations of candidate slabs, 5 runs (at most 128 atoms): from 27 s (1 face) to 8.1 min (16 faces) on 16 vCPUs, summing to 15 min.", "r²SCAN+rVV10 relaxation in a fixed cell, 2 runs (12 k-points, cell with vacuum, 5 steps): 35 s (32 atoms) and 60 s (48 atoms) on 16 vCPUs (AMD EPYC).", "r²SCAN+rVV10 single point, 25 runs: from 13 s (16 atoms, 100 k-points) to 3.4 min (48 atoms, 72 k-points, cell with vacuum) on 16 vCPUs (AMD EPYC), summing to 30 min.", "r²SCAN+rVV10 single point (32 atoms, 6 k-points, cell with vacuum): 36 s on 4 vCPUs (AMD EPYC).", "r²SCAN+rVV10 single point with band energies (48 atoms, 20 k-points, bands at 20 k-points, cell with vacuum): 93 s on 16 vCPUs (AMD EPYC).", "r²SCAN+rVV10 single point with band energies (16 atoms, 54 k-points, bands at 1 k-point): 26 s on 4 vCPUs (AMD EPYC).", "HSE06 single point (16 atoms, 54 k-points): 37 s on 32 vCPUs (AMD EPYC).", "HSE06 single point (32 atoms, 6 k-points, cell with vacuum): 99 s on 16 vCPUs (AMD EPYC).", "Together these used 14 vCPU-hours.", "These runs were for 8 cuts of its faces together."]}}